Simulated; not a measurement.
{"reaction": "TiCp2(NH2)2 → TiCp2(NH2) + NH2", "what": "Loss of NH2 from diamidobis(cyclopentadienyl)titanium as a radical, in the gas", "ligands": {"Cp": "cyclopentadienyl", "NH2": "amido"}, "about": "Each species is calculated as one uncharged molecule in vacuum, in its lowest form found, whatever its form in a real solid, liquid or vapour. Molecules are chosen to fill series, and some have never been made.", "series": ["Loss of NH2 from MCp2(NH2)2 as a radical, in the gas", "Loss of X from TiCp2X2 as a radical, in the gas", "Loss of NH2 from Ti(NH2)2Z2 as a radical, in the gas", "Loss of NH2 from Ti(NH2)ₙCp₄₋ₙ as a radical, in the gas"], "method": {"program": "The DFT code, in Gaussian basis sets, with all electrons and scalar relativity (X2C).", "structures": "Shapes, conformers and spins were searched with the learned potential OrbMol-v2. The lowest few of each spin were then relaxed in PBE0-D3(BJ), which also gave the harmonic vibrations. That used x2c-TZVPPall on C and H, and the energies' basis on other atoms.", "energies": "Single points on those structures, each with a search for lower electronic states, in x2c-TZVPPall (quadruple zeta from K on) with added diffuse functions, and with no counterpoise correction. Open shells are unrestricted, and so is a singlet where that lowers it. Each species has the spin that is lowest in ωB97M-V, which is the main method. ωB97M(2) is a double hybrid. Its second-order term can fail badly for a partly filled d shell, above all in the first row.", "CCSD(T)": "On restricted Hartree–Fock orbitals, in x2c-TZVPPall, plus MP2's change on going to x2c-QZVPPall with added diffuse functions. Hf to Hg instead have cc-pwCVTZ-PP and cc-pwCVQZ-PP, with core potentials. The valence is correlated, with any shells just under it, and the rest is frozen. It isn't extrapolated to a complete basis.", "thermal_terms": "An ideal gas at 1 bar, of rigid rotors with PBE0-D3(BJ)'s unscaled harmonic vibrations. The entropy of modes under about 100 cm⁻¹ is damped by Grimme's formula. Only one conformer counts, so entropies and free energies of floppy molecules are rough. All the methods share these terms, and the spin–orbit shift.", "charges_and_bond_orders": "Intrinsic charges and spin populations come from the DFT code's own form of intrinsic atomic orbitals, and bond orders are Wiberg–Mayer indices in similar orbitals.", "spin_orbit_coupling": "Only degenerate radicals' first-order lowering is counted, from their PBE0 orbitals, or for a free atom from the DFT code's built-in PBE atom."}, "check_against_measurements": "This reaction counts as unchecked, as the check had too few cases like it. On 30 measured transition metals' bond enthalpies (nearly all to F, Cl or methyl, and none of them to Zr or Hf), ωB97M-V is off by a mean of 18 kJ/mol (4.8%), and passes the marks that were set beforehand.", "check_of_the_search": "Of 139 random reactions that were searched again, with 2.5 times the effort and other random starts, 0 of 263 species and 2 of 32 saddles came out over 4 kJ/mol lower. The largest fall in a barrier was 41 kJ/mol (13%). The reaction enthalpies moved by a mean of 0.1 kJ/mol (0.04%). That leaves out 1 whose repeat hadn't ended.", "doubts": ["Some of these results are doubtful; see the notes after them."], "products_less_reactants": {"enthalpy_at_298_K_kJ_per_mol": {"ωB97M-V": 207.8, "PBE0-D3(BJ)": 210.4, "r²SCAN-D4": 226.9, "ωB97M(2)": 236.9, "CCSD(T)": 235.8}, "agreement": "The 5 values agree on its sign. They span 29 kJ/mol, or 14% of ωB97M-V's.", "its_parts_kJ_per_mol": {"ωB97M-V electronic energy": 221.9, "spin–orbit shift": 0.0, "PBE0-D3(BJ) zero-point energy": -18.4, "heating to 298 K": 4.3}, "PBE0-D3(BJ)_entropy_at_298_K_J_per_mol_K": 162, "ωB97M-V_Gibbs_energy_at_1_bar_kJ_per_mol": {"298 K": 160, "500 K": 127, "700 K": 96}, "D3(BJ)_dispersion's_part_of_PBE0's_value_kJ_per_mol": 14.5}, "the_broken_bond_in_PBE0-D3(BJ)": {"ligand": "NH2", "distances_Å": {"Ti–N": 1.958}, "bond_order": 0.95, "relaxed_force_constant_N_per_m": 188, "ligand's_intrinsic_charge_e": -0.36, "ligand's_Bader_charge_e": -0.56, "electronic_energy_to_part_the_unrelaxed_fragments_kJ_per_mol": 291, "their_relaxation_afterwards_kJ_per_mol": {"the rest": -63, "the ligand": -3}}, "ceilings_on_the_rate": {"method": "A rough ceiling, as no path was searched: the equilibrium constant, times the rate at which the two products would rejoin if every collision of hard spheres 5 Å across did so, and at most kT/h. A barrier to rejoining, a change of spin or the need to line up makes the real rate lower, perhaps by powers of ten. It's the forward rate alone, in the high-pressure limit, so a small molecule at a reactor's pressure can be far slower, and a surface far faster. The rates aren't checked against measurements, and an error of 10 kJ/mol changes one 8-fold at 300 °C. The methods share their entropies, whose error can be tenfold too, and isn't in the spread.", "200 °C": {"log10_of_the_rate_per_s": {"ωB97M-V": -4.5, "PBE0-D3(BJ)": -4.8, "r²SCAN-D4": -6.6, "ωB97M(2)": -7.7, "CCSD(T)": -7.6}, "spread_across_methods_in_powers_of_ten": 3.2, "in_ωB97M-V": {"set_by": "the products' parting", "ΔH_kJ_per_mol": 207, "log10_of_the_prefactor_of_exp(−ΔH/RT)_per_s": 18.3}}, "300 °C": {"log10_of_the_rate_per_s": {"ωB97M-V": -0.6, "PBE0-D3(BJ)": -0.8, "r²SCAN-D4": -2.3, "ωB97M(2)": -3.2, "CCSD(T)": -3.1}, "spread_across_methods_in_powers_of_ten": 2.7, "in_ωB97M-V": {"set_by": "the products' parting", "ΔH_kJ_per_mol": 206, "log10_of_the_prefactor_of_exp(−ΔH/RT)_per_s": 18.1}}, "400 °C": {"log10_of_the_rate_per_s": {"ωB97M-V": 2.2, "PBE0-D3(BJ)": 1.9, "r²SCAN-D4": 0.7, "ωB97M(2)": -0.1, "CCSD(T)": 0.0}, "spread_across_methods_in_powers_of_ten": 2.3, "in_ωB97M-V": {"set_by": "the products' parting", "ΔH_kJ_per_mol": 204, "log10_of_the_prefactor_of_exp(−ΔH/RT)_per_s": 18.0}}}, "species": [{"species": "TiCp2(NH2)2", "name": "diamidobis(cyclopentadienyl)titanium", "formula": "C10H14N2Ti", "spin": "singlet", "starts_relaxed": {"by the learned potential": 32, "by DFT, until clearly higher": 1}, "in_PBE0-D3(BJ)": {"bonds_to_the_centre": [{"ligand": "Cp", "count": 2, "binds": "by 5 of its 5 possible donor atoms", "distances_Å": {"Ti–C": [2.4, 2.401, 2.404, 2.407, 2.421]}, "sum_of_those_bonds'_orders": 1.2, "ligand's_intrinsic_charge_e": -0.28}, {"ligand": "NH2", "count": 2, "distances_Å": {"Ti–N": 1.958}, "bond_order": 0.95, "relaxed_force_constant_N_per_m": 188, "ligand's_intrinsic_charge_e": -0.36}], "angles_degrees": {"Cp–Ti–Cp": [133], "Cp–Ti–N": [104, 105], "N–Ti–N": [102]}, "centre's_charge_e": {"intrinsic": 1.28, "Bader": 1.97}, "dipole_moment_D": 0.03, "highest_filled_level_eV": -5.49, "orbital_gap_eV": 4.94, "zero_point_energy_kJ_per_mol": 582.1, "entropy_at_298_K_J_per_mol_K": 457, "strongest_harmonic_infrared_bands_[cm⁻¹,km/mol]": [[200, 117], [269, 141], [821, 220], [832, 71], [1560, 78]], "atoms_Å": "Ti 0.000 0.000 0.000; C -2.126 0.846 0.738; C -2.367 0.177 -0.476; C -2.068 -1.181 -0.296; C -1.673 -1.363 1.052; C -1.713 -0.116 1.687; H -2.230 1.906 0.909; H -2.666 0.630 -1.406; H -2.139 -1.946 -1.051; H -1.387 -2.297 1.507; H -1.420 0.080 2.705; C 1.404 -1.114 -1.605; C 0.802 -2.108 -0.823; C 1.277 -1.967 0.503; C 2.186 -0.899 0.523; C 2.251 -0.352 -0.770; H 1.206 -0.931 -2.648; H 0.098 -2.846 -1.169; H 1.003 -2.576 1.349; H 2.692 -0.530 1.400; H 2.836 0.504 -1.067; N 0.682 1.188 1.399; H 0.095 1.878 1.842; H 1.630 1.530 1.392; N -0.086 1.187 -1.555; H 0.740 1.455 -2.067; H -0.759 1.935 -1.615"}}, {"species": "TiCp2(NH2)", "name": "amidobis(cyclopentadienyl)titanium", "formula": "C10H12NTi", "spin": "doublet", "⟨S²⟩_in_ωB97M-V": 0.754, "starts_relaxed": {"by the learned potential": 32, "by DFT, until clearly higher": 1}, "in_PBE0-D3(BJ)": {"bonds_to_the_centre": [{"ligand": "Cp", "count": 2, "binds": "by 5 of its 5 possible donor atoms", "distances_Å": {"Ti–C": [2.359, 2.36, 2.36, 2.375, 2.376]}, "sum_of_those_bonds'_orders": 1.16, "ligand's_intrinsic_charge_e": -0.39}, {"ligand": "NH2", "count": 1, "distances_Å": {"Ti–N": 1.941}, "bond_order": 1.0, "relaxed_force_constant_N_per_m": 283, "ligand's_intrinsic_charge_e": -0.36}], "angles_degrees": {"Cp–Ti–Cp": [141], "Cp–Ti–N": [109]}, "centre's_charge_e": {"intrinsic": 1.14, "Bader": 1.67}, "centre's_intrinsic_spin_population": 1.03, "dipole_moment_D": 0.02, "highest_filled_level_eV": -4.9, "orbital_gap_eV": 4.2, "zero_point_energy_kJ_per_mol": 513.3, "entropy_at_298_K_J_per_mol_K": 424, "strongest_harmonic_infrared_bands_[cm⁻¹,km/mol]": [[525, 85], [626, 30], [645, 39], [808, 254], [1562, 54]], "atoms_Å": "Ti 0.000 0.000 0.000; C 1.383 1.694 -0.888; C 2.162 0.983 0.048; C 1.593 1.164 1.323; C 0.457 1.988 1.186; C 0.339 2.327 -0.180; H 1.564 1.757 -1.950; H 3.022 0.373 -0.183; H 1.939 0.718 2.243; H -0.192 2.316 1.983; H -0.420 2.961 -0.609; C -1.944 -1.362 0.101; C -1.376 -1.539 -1.176; C -1.426 -0.305 -1.855; C -2.042 0.631 -0.996; C -2.349 -0.017 0.221; H -2.021 -2.112 0.872; H -0.940 -2.449 -1.556; H -1.073 -0.115 -2.857; H -2.243 1.664 -1.229; H -2.825 0.431 1.079; N 0.916 -1.590 0.633; H 1.835 -1.616 1.047; H 0.556 -2.532 0.605"}}, {"species": "NH2", "name": "aminyl radical", "formula": "H2N", "smiles": "[NH2]", "spin": "doublet", "⟨S²⟩_in_ωB97M-V": 0.753}], "notes_on_the_results": {"doubts": ["ωB97M-V's reaction energy is 28 kJ/mol below CCSD(T)'s 250 (both electronic), so the main value is unsure."]}, "run_times": ["search over shapes, conformers and spins, with the learned potential OrbMol-v2, 3 runs (3 to 27 atoms): 13 to 242 s each on 4 vCPUs (AMD EPYC).", "PBE0-D3(BJ) relaxations and vibrations, in the DFT code, 2 runs (24 to 27 atoms): 341 to 466 s each on 16 vCPUs (AMD EPYC).", "single points in four functionals, with PBE0's charges and bond orders, in the DFT code, 2 runs (24 to 27 atoms): 186 to 513 s each on 16 vCPUs (AMD EPYC).", "PBE0-D3(BJ) relaxations and vibrations, in the DFT code (3 atoms): 11 s on 4 vCPUs (AMD EPYC).", "single points in four functionals, with PBE0's charges and bond orders, in the DFT code (3 atoms): 13 s on 4 vCPUs (AMD EPYC).", "CCSD(T) in a triple-zeta basis, and MP2 in a quadruple-zeta one, in the DFT code, 2 runs (24 to 27 atoms): 62 to 131 s each on one H200.", "CCSD(T) in a triple-zeta basis, and MP2 in a quadruple-zeta one, in the DFT code (3 atoms): 6 s on 4 vCPUs (AMD EPYC).", "PBE0-D3(BJ) single points of the two unrelaxed fragments, in the DFT code (24 atoms): 29 s on 8 vCPUs (AMD EPYC)."]}